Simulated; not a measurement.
{"formula": "BaCaIn2Cl6", "space_group": "R3", "property": "Bader charges", "method": {"name": "r²SCAN+rVV10, with Bader's analysis of the density", "program": "our DFT code", "known_error": "In our tests on over 100 crystals, our DFT code's and VASP's mean charges of an element differed by 0.01 e in the median, and by about 0.3 e at most, in perchlorates, where our DFT code's match a calculation with all the electrons."}, "notes": ["A Bader charge is not an oxidation state: in a salt it's usually smaller, and in an alloy it also counts how the atoms share the space.", "Our own script averages the atoms' charges, and gives any maximum of the density on a bond between two like atoms of a non-metal or metalloid to those atoms.", "The remaining notes are on the crystal's structure and ground state.", "The gap of a halide in r²SCAN+rVV10 is typically 25 to 35% too narrow, by our tests."], "caution": "The crystal's structure or ground state is in some doubt; see the notes after the results.", "values": {"mean_charges_e": {"Ba": 1.61, "Ca": 1.6, "In": 0.78, "Cl": -0.8}, "mean_basin_volumes_Å3": {"Ba": 28.0, "Ca": 13.5, "In": 32.7, "Cl": 33.4}}, "structure": {"cell": {"a": 7.941, "c": 16.888}, "sites": [["Ba", "3a", 0, 0, 0], ["Ca", "3a", 0, 0, 0.4811], ["In", "3a", 0, 0, 0.2446], ["In", "3a", 0, 0, 0.7521], ["Cl", "9b", 0.0782, 0.3439, 0.5475], ["Cl", "9b", 0.0845, 0.6793, 0.0379]], "relaxed_in": "r²SCAN+rVV10", "starting_structure": "a calculated one from the Alexandria database"}, "ground_state": {"method": "r²SCAN+rVV10", "program": "our DFT code", "energy_above_hull_meV_per_atom": 85, "magnetic_order": "none"}, "notes_on_the_results": {"notes": ["The remaining notes are on the crystal's structure and ground state.", "The crystal's relaxation moved far from the starting structure."]}, "run_times": {"this_property": ["Our DFT code, r²SCAN+rVV10 single point with Bader charges (10 atoms, 5×5×5 k-mesh): 35 s on 4 vCPUs (Intel Xeon)."]}}